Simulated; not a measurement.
{"formula": "Sr2ZnRuO6", "space_group": "C2/m", "property": "relaxed structure and formation energy", "method": {"name": "r²SCAN", "program": "dft", "known_error": "On oxides and halides in our tests, it missed measured formation enthalpies by 0.07 eV per atom and volumes by 1% on average. Its competing phases and elements may have used any of our builds. Put on one zero, their energies agreed within 0.13 meV per atom in nine of ten, but about one magnetic run in fifty ended in another state."}, "notes": ["A learned potential took the relaxation's first steps, and DFT finished it. No distortion of lower symmetry was looked for, except any that an order of spins or orbitals brings, so the crystal may be unstable against one.", "The hull is built from a list of measured and predicted phases of these elements, in the same method. Most of those were relaxed by a learned potential and then loosely by DFT, which in a few left the potential's cell as it was.", "In our tests the cohesive energies of 22 transition metals missed by 0.4 eV per atom on average, and a compound carries its elements' errors in proportion.", "The states at the Fermi level are averaged over about 0.1 eV.", "A label such as O1 counts that element's sites, in the structure's order.", "The formation energy is relative to fcc Sr (ferromagnetic in r²SCAN, unlike the real metal; the moments lower that metal by about 8 meV per Sr atom), hcp Zn, hcp Ru and O₂ molecules.", "Our list of phases has no other structure of this formula, so none was compared.", "Without a U, r²SCAN can turn an insulating oxide or halide with moments into a metal.", "The calculation leaves out spin–orbit coupling, which is strong on Ru, and can change or remove the moments, and with them the order and any gap.", "r²SCAN can give a metal moments that are too large, or that the real one lacks, and can choose the wrong order."], "values": {"formation_energy_eV_per_atom": -2.072, "energy_above_hull_meV_per_atom": 11, "cohesive_energy_eV_per_atom": 4.91, "band_gap_eV": 0.0, "states_at_fermi_level_per_eV_per_atom": 0.46, "unenhanced_sommerfeld_coefficient_mJ_per_K2_per_mol_of_atoms": 1.09, "density_g_per_cm3": 5.94, "volume_Å3_per_atom": 12.23, "magnetic_order": "ferromagnetic", "kind_of_order_is_decided_in_this_method": true, "net_moment_μB_per_formula_unit": 2.0, "dimensions_of_bonding": 3, "is_polar": false, "nearest_neighbours_Å": {"Ru–O": 1.91, "Zn–O": 2.05, "Sr–O": 2.53}, "neighbours": {"Sr": "12 O at 2.53 to 3.09 Å [SrO₁₂ cuboctahedron]", "Zn": "6 O (2 at 2.05 and 4 at 2.06 Å) [ZnO₆ octahedron]", "Ru": "6 O (2 at 1.91 and 4 at 1.92 Å) [RuO₆ octahedron]", "O1": "1 Ru at 1.91 Å, 1 Zn at 2.05 Å (Ru–O–Zn 163°) and 4 Sr (1 at 2.53, 2 at 2.80 and 1 at 3.09 Å)", "O2": "1 Ru at 1.92 Å, 1 Zn at 2.06 Å (Ru–O–Zn 167°) and 4 Sr at 2.62 to 2.96 Å"}, "shortest_distances_of_other_pairs_Å": {"Sr–Zn": 3.4, "Sr–Ru": 3.4, "Sr–Sr": 3.91, "Zn–Ru": 3.92}, "lowest_mixture_of_other_formulas": [{"formula": "Sr3ZnRu2O9", "space_group": "P2_1/c", "share_of_atoms": 0.75, "formation_energy_eV_per_atom": -2.139, "structure_is_by_analogy": true}, {"formula": "SrO2", "space_group": "C2/c", "share_of_atoms": 0.15, "formation_energy_eV_per_atom": -2.097, "structure_is_from": "OQMD"}, {"formula": "ZnO", "space_group": "P6_3mc", "share_of_atoms": 0.1, "formation_energy_eV_per_atom": -1.636, "structure_is_from": "the Materials Project"}], "energy_above_that_mixture_meV_per_atom": 11}, "structure": {"cell": {"a": 9.626, "b": 5.556, "c": 5.621, "beta": 125.56}, "sites": [["Sr", "4i", 0.2502, 0, 0.7479], ["Zn", "2a", 0, 0, 0], ["Ru", "2d", 0, 0.5, 0.5], ["O", "4i", 0.2591, 0, 0.2064], ["O", "8j", 0.0279, 0.2579, 0.2883]], "relaxed_in": "r²SCAN", "before_relaxation": {"source": "a calculated one from the Alexandria database", "space_group": "C2/m", "cell": {"a": 9.752, "b": 5.623, "c": 5.708, "beta": 125.48}, "sites": [["Sr", "4i", 0.25, 0, 0.7455], ["Zn", "2a", 0, 0, 0], ["Ru", "2d", 0, 0.5, 0.5], ["O", "4i", 0.2598, 0, 0.1959], ["O", "8j", 0.0345, 0.2572, 0.2957]]}}, "notes_on_the_results": {"notes": ["Through its 12 O, Sr shares faces with 6 Sr, 4 Zn and 4 Ru, and corners with 12 Sr. Through its 6 O, Zn shares faces with 8 Sr, and corners with 6 Ru. Through its 6 O, Ru shares faces with 8 Sr, and corners with 6 Zn.", "The SrO₂ in the mixture lies 9 meV per atom below a measured form, which is in space group I4/mmm (COD 1010114)."]}, "run_times": {"relaxation_and_ground_state": ["The learned potential PET-MAD, first guess at the structure, which DFT may not use (10 atoms): 16 s on 4 vCPUs (AMD EPYC).", "r²SCAN single point, 7 runs (10 atoms): from 10 s (144 k-points, light settings) to 18 s (216 k-points, spin-polarised, light settings) on 4 vCPUs (AMD EPYC), summing to 1.7 min.", "r²SCAN single point, 10 runs (spin-polarised): from 8 s (20 atoms, 72 k-points, light settings) to 48 s (40 atoms, 200 k-points) on 16 vCPUs (AMD EPYC), summing to 2.8 min.", "r²SCAN relaxation, 3 runs (spin-polarised): from 11 s (10 atoms, 300 k-points, 5 steps) to 70 s (40 atoms, 80 k-points, 7 steps) on 16 vCPUs (AMD EPYC), summing to 1.8 min.", "r²SCAN single point with band energies, 2 runs (10 atoms, 800 k-points, spin-polarised): 21 s (bands at 22 k-points) and 31 s (bands at 476 k-points) on 16 vCPUs (AMD EPYC).", "Together these used 95 vCPU-minutes."]}}